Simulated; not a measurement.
{"formula": "Ca3Pd4In2", "space_group": "C2/m", "property": "Bader charges", "method": {"name": "r²SCAN, with Bader's analysis of the density", "program": "our DFT code", "known_error": "In our tests on over 100 crystals, our DFT code's and VASP's mean charges of an element differed by 0.01 e in the median, and by about 0.3 e at most, in perchlorates, where our DFT code's match a calculation with all the electrons."}, "notes": ["Sites are numbered by element in the order of the structure's list, and are given only where an element's atoms differ by 0.05 e or more.", "A Bader charge is not an oxidation state: in a salt it's usually smaller, and in an alloy it also counts how the atoms share the space.", "Our own script averages the atoms' charges, and gives any maximum of the density on a bond between two like atoms of a non-metal or metalloid to those atoms.", "Electrons between the atoms, as in an electride, count as an atom's unless the density has a maximum there."], "values": {"mean_charges_e": {"Ca": 1.39, "Pd": -1.05, "In": 0.02}, "charges_of_unlike_sites_e": {"Ca1": 1.44, "Ca2": 1.37, "Pd1": -1.15, "Pd2": -0.95}, "mean_basin_volumes_Å3": {"Ca": 14.8, "Pd": 27.1, "In": 25.5}}, "structure": {"cell": {"a": 10.257, "b": 4.514, "c": 8.856, "beta": 96.44}, "sites": [["Ca", "2a", 0, 0, 0], ["Ca", "4i", 0.3734, 0, 0.6113], ["Pd", "4i", 0.0847, 0, 0.6326], ["Pd", "4i", 0.2742, 0, 0.9123], ["In", "4i", 0.3201, 0, 0.2227]], "relaxed_in": "r²SCAN", "starting_structure": "a calculated one from the Alexandria database"}, "ground_state": {"method": "r²SCAN", "program": "our DFT code", "energy_above_hull_meV_per_atom": 38, "magnetic_order": "none"}, "run_times": {"this_property": ["Our DFT code, r²SCAN single point with Bader charges (9 atoms, 450 k-points): 14 s on 16 vCPUs (AMD EPYC)."]}}